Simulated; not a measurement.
{"formula": "KNa2SnF8", "space_group": "P2/m", "property": "band gap", "method": {"name": "HSE06, without phonons or spin–orbit coupling, but for the values that name the coupling", "program": "dft", "known_error": "We have no test on such magnets, and in our tests on 44 magnetic insulators of 3d metals HSE06 missed the measured gap by 0.7 eV on average."}, "notes": ["Whether the gap is direct is judged in the zone of the magnetic cell, which is twice as large as the crystal's primitive cell and folds its bands.", "That is with the moments along c, and is only an estimate, since a magnet's band edges may be other states in the two methods.", "The remaining notes are on the crystal's structure and ground state.", "r²SCAN can choose the wrong magnetic order, or give one to a crystal that really has none."], "structure": {"cell": {"a": 4.98, "b": 7.55, "c": 4.988, "beta": 90.88}, "sites": [["K", "1a", 0, 0, 0], ["Na", "2l", 0.5, 0.2781, 0.5], ["Sn", "1b", 0, 0.5, 0], ["F", "2m", 0.3089, 0, 0.4485], ["F", "2n", 0.2487, 0.5, 0.3125], ["F", "4o", 0.2144, 0.3079, 0.8408]], "relaxed_in": "r²SCAN", "starting_structure": "a calculated one from the Alexandria database"}, "values": {"band_gap_eV": 4.46, "gap_type": "indirect, but nearly direct", "least_direct_gap_eV": 4.47, "band_gap_with_spin_orbit_eV": 4.46, "sizes_of_the_largest_moments_within_atomic_spheres_μB": {"F": 0.48}}, "ground_state": {"method": "r²SCAN", "program": "dft", "energy_above_hull_meV_per_atom": 21, "band_gap_eV": 2.49, "band_gap_with_spin_orbit_eV": 2.49, "magnetic_order": "antiferromagnetic"}, "notes_on_the_results": {"notes": ["Spin–orbit coupling doesn't change the gap in r²SCAN on this structure, and so is taken not to change HSE06's."]}, "run_times": {"this_property": ["HSE06 single point with band energies (24 atoms, 24 k-points, bands at 5 k-points, spin-polarised): 95 s on 16 vCPUs (Intel Xeon)."]}}